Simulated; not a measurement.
{"formula": "Sn4GeSe5", "space_group": "I4", "property": "relaxed structure and formation energy", "method": {"name": "r²SCAN+rVV10", "program": "dft", "known_error": "On compounds with a large volume per atom in our tests, it missed measured formation enthalpies by 0.06 eV per atom and volumes by 1.7% on average. Its competing phases and elements may have used any of our builds. Put on one zero, their energies agreed within 0.13 meV per atom in nine of ten, but about one magnetic run in fifty ended in another state."}, "notes": ["A learned potential took the relaxation's first steps, and DFT finished it. No distortion of lower symmetry was looked for, except any that an order of spins or orbitals brings, so the crystal may be unstable against one.", "The values with spin–orbit coupling rest on a further run, with no atom moved. All the others leave it out.", "The hull is built from a list of measured and predicted phases of these elements, in the same method. Most of those were relaxed by a learned potential and then loosely by DFT, which in a few left the potential's cell as it was.", "A label such as Se1 counts that element's sites, in the structure's order.", "The formation energy is relative to grey Sn, diamond Ge and trigonal Se.", "Our list of phases has no other structure of this formula, so none was compared.", "With spin–orbit coupling a gap in r²SCAN+rVV10 is usually too narrow, so it needn't be nearer the real one than the gap without."], "caution": "Some of these results are doubtful; see the notes after them.", "structure": {"cell": {"a": 9.36, "c": 5.984}, "sites": [["Sn", "8c", 0.1005, 0.3005, 0], ["Ge", "2a", 0, 0, 0.4804], ["Se", "2a", 0, 0, 0.0498], ["Se", "8c", 0.099, 0.2902, 0.525]], "relaxed_in": "r²SCAN+rVV10", "before_relaxation": {"source": "a calculated one from the Alexandria database", "space_group": "I4", "cell": {"a": 9.465, "c": 6.052}, "sites": [["Sn", "8c", 0.1002, 0.3005, 0], ["Ge", "2a", 0, 0, 0.4777], ["Se", "2a", 0, 0, 0.0458], ["Se", "8c", 0.0984, 0.2903, 0.522]]}}, "values": {"formation_energy_eV_per_atom": -0.377, "energy_above_hull_meV_per_atom": 54, "cohesive_energy_eV_per_atom": 3.52, "band_gap_eV": 0.44, "gap_is_direct": false, "least_direct_gap_eV": 0.46, "density_g_per_cm3": 5.97, "volume_Å3_per_atom": 26.21, "magnetic_order": "none", "formation_energy_with_spin_orbit_eV_per_atom": -0.368, "band_gap_with_spin_orbit_eV": 0.27, "least_direct_gap_with_spin_orbit_eV": 0.3, "dimensions_of_bonding": 3, "is_polar": true, "nearest_neighbours_Å": {"Ge–Se": 2.58, "Sn–Se": 2.84}, "neighbours": {"Sn": "6 Se at 2.84 to 3.14 Å [SnSe₆ octahedron, uneven bonds, angles 83 to 95°]", "Ge": "5 Se (1 at 2.58 and 4 at 2.88 Å) [GeSe₅ square pyramid; 1 more Se at 3.41 Å]", "Se1": "1 Ge at 2.58 Å and 4 Sn at 2.98 Å", "Se2": "5 Sn at 2.84 to 3.14 Å and 1 Ge at 2.88 Å"}, "lowest_mixture_of_other_formulas": [{"formula": "SnSe", "space_group": "Pnma", "share_of_atoms": 0.8, "formation_energy_eV_per_atom": -0.478, "structure_is_from": "the Materials Project"}, {"formula": "GeSe", "space_group": "R-3m", "share_of_atoms": 0.2, "formation_energy_eV_per_atom": -0.242, "structure_is_from": "Alexandria"}], "energy_above_that_mixture_meV_per_atom": 54}, "notes_on_the_results": {"notes": ["With a gap as narrow as this crystal's, r²SCAN+rVV10 can put the wrong valley lowest, as it does in Ge.", "Through its 6 Se, Sn shares edges with 9 Sn and 2 Ge, and corners with 5 Sn (Sn–Se–Sn 169 to 176°) and 2 Ge. Through its 5 Se, Ge shares edges with 8 Sn, and corners with 8 Sn.", "The GeSe in the mixture lies 29 meV per atom below a measured form, which is in space group Pnma (COD 1528768).", "The relaxed crystal is itself among the listed phases, one from Alexandria.", "No moments survive from a start with parallel spins.", "The band gap is indirect, from a point near k = (0.48, 0.03, 0.44) to a point near k = (0.39, 0.04, 0.45). At their nearest, the two edges' k-points lie 0.06 Å⁻¹ apart. The least direct gap lies at a point near k = (0.45, 0.03, 0.43). Here k is in the reciprocal axes of the conventional cell.", "In r²SCAN+rVV10, a gap as narrow as this crystal's is often half the real one, or less."]}, "run_times": {"relaxation_and_ground_state": ["The learned potential PET-MAD, first guess at the structure, which DFT may not use (10 atoms): 12 s on 4 vCPUs (AMD EPYC).", "r²SCAN+rVV10 single point, 3 runs (10 atoms): from 9 s (45 k-points) to 28 s (160 k-points) on 4 vCPUs (AMD EPYC), summing to 56 s.", "r²SCAN+rVV10 relaxation (10 atoms, 81 k-points, 7 steps): 15 s on 16 vCPUs (AMD EPYC).", "r²SCAN+rVV10 single point with band energies, 4 runs (10 atoms, 96 k-points): from 13 s (bands at 78 k-points) to 21 s (bands at 89 k-points) on 16 vCPUs (AMD EPYC), summing to 64 s.", "r²SCAN+rVV10 single point with band energies, 2 runs (10 atoms, 96 k-points): 19 s (bands at 18 k-points) and 24 s (bands at 34 k-points) on 4 vCPUs (AMD EPYC).", "r²SCAN+rVV10+SOC single point with band energies, 2 runs (10 atoms, 45 k-points): 15 s (bands at 12 k-points) and 76 s (with a search for the band edges over many further k-points) on 16 vCPUs (AMD EPYC).", "Together these used 53 vCPU-minutes."]}}